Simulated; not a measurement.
{"formula": "Mg6Ag5Ga", "space_group": "Cmmm", "property": "plasma frequency and Fermi velocity", "method": {"name": "r²SCAN", "program": "The DFT code and BoltzTraP2 26.3.1", "known_error": "In our tests on 28 metals, its plasma frequencies missed the measured ones by 13% in the median and were mostly too high, most of all in the magnets Fe and FeSn, at 1.7 and 2.6 times the measured."}, "notes": ["BoltzTraP2 interpolated the bands from 2800 irreducible k-points. The sums over the Fermi surface are at 300 K, without spin–orbit coupling. The plasma frequency is Drude's, unscreened. All electrons are taken to have one mean free path λ, which isn't calculated. Correlations that make electrons heavier are left out."], "structure": {"cell": {"a": 4.667, "b": 14.031, "c": 6.629}, "sites": [["Mg", "4k", 0, 0, 0.2502], ["Mg", "8n", 0, 0.3327, 0.2485], ["Ag", "2b", 0.5, 0, 0], ["Ag", "4i", 0, 0.1648, 0], ["Ag", "4j", 0, 0.1686, 0.5], ["Ga", "2c", 0.5, 0, 0.5]], "relaxed_in": "r²SCAN", "starting_structure": "a calculated one from the Alexandria database"}, "values": {"plasma_frequency_eV": 6.67, "rms_fermi_velocity_1e5_m_per_s": 10.9, "resistivity_times_mean_free_path_1e-16_ohm_m2": 12.6, "lowest_plasma_frequency_eV": 6.14, "highest_plasma_frequency_eV": 7.1, "resistivity_times_mean_free_path_along_best_axis_1e-16_ohm_m2": 11.2, "resistivity_times_mean_free_path_along_worst_axis_1e-16_ohm_m2": 14.4}, "ground_state": {"method": "r²SCAN", "program": "dft", "energy_above_hull_meV_per_atom": 7, "magnetic_order": "none"}, "notes_on_the_results": {"notes": ["The plasma frequency is 7.10 eV along a, 6.74 along c and 6.14 along b, with a root mean square of 6.67. On their own k-mesh, these sums have 0.26 states per eV and atom at the Fermi level.", "The resistivity times λ is 11.2 × 10⁻¹⁶ Ω m² along a, 12.5 along c and 14.4 along b, with a harmonic mean of 12.6."]}, "run_times": {"this_property": ["r²SCAN single point with band energies, 12 runs (12 atoms, 192 k-points): from 5 s (bands at 70 k-points) to 27 s (bands at 933 k-points) on 16 vCPUs (AMD EPYC), summing to 3.1 min.", "BoltzTraP2, band interpolation and Boltzmann transport, 5 runs (12 atoms, 7 bands): from 15 s (1,134 irreducible k-points) to 60 s (2,800 irreducible k-points) on 4 vCPUs (AMD EPYC), summing to 2.1 min.", "Together these used 58 vCPU-minutes."]}}